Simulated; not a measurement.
{"formula": "Sr3BCNCl2", "space_group": "Pnma", "property": "refractive index and optical absorption", "method": {"name": "r²SCAN by independent particles, moved to HSE06's gap, without excitons, local fields, phonons or spin–orbit coupling", "program": "dft", "known_error": "In our tests on 54 crystals with direct gaps over 1.2 eV, it missed the refractive index measured below the gap by 3% on average, while Abbe numbers were about a quarter too high, and absorption near the edge was often only half the measured."}, "notes": ["Local fields, which are strong in a molecule or a molecular ion, would lower the index most along its bonds, and can halve the birefringence.", "The onsets share the error of HSE06's gap. In our tests on 150 semiconductors to which it gave 1 to 4 eV, HSE06 missed the measured gap by 0.3 eV on average, and was up to about 1 eV too narrow in ionic ones.", "The remaining notes are on the crystal's structure and ground state.", "The gap in r²SCAN is typically 20 to 30% too narrow, by our tests."], "structure": {"cell": {"a": 14.617, "b": 4.073, "c": 11.674}, "sites": [["Sr", "4c", 0.1111, 0.25, 0.1325], ["Sr", "4c", 0.3241, 0.25, 0.3016], ["Sr", "4c", 0.3573, 0.25, 0.9381], ["B", "4c", 0.2557, 0.25, 0.6089], ["C", "4c", 0.2849, 0.25, 0.7265], ["N", "4c", 0.2426, 0.25, 0.4935], ["Cl", "4c", -0.0028, 0.25, 0.3603], ["Cl", "4c", 0.0435, 0.25, 0.8915]], "relaxed_in": "r²SCAN", "starting_structure": "a calculated one from the Materials Project"}, "values": {"refractive_index_at_long_wavelengths": 2.01, "electronic_permittivity": 4.02, "refractive_index_at_589_nm": 2.11, "refractive_index_at_589_nm_by_polarisation": {"along a": 2.01, "along b": 2.01, "along c": 2.29}, "birefringence_at_long_wavelengths": 0.191, "birefringence_at_589_nm": 0.273, "abbe_number": null, "onset_of_direct_absorption_at_1_per_μm_eV": 2.93, "onset_above_band_gap_eV": 0.18, "onset_of_direct_absorption_at_10_per_μm_eV": 3.51, "direct_absorption_at_589_nm_per_μm": 0, "efficiency_of_an_ideal_solar_cell_0.5_μm_thick_by_direct_absorption_percent": 5.6}, "ground_state": {"method": "r²SCAN", "program": "dft", "energy_above_hull_meV_per_atom": 0, "magnetic_order": "none"}, "notes_on_the_results": {"notes": ["Every transition is moved up by 0.56 eV, which makes the least direct gap 2.75 eV, as in HSE06. That is also its band gap.", "The transition across r²SCAN's least direct gap, at Γ, is weak: its Kane energy 2|p|²/m is 0.16 eV, as a mean over polarisations (0.00 along a, 0.49 along b and 0.00 along c). The first transition at that point whose mean Kane energy is 1 eV or more lies 1.12 eV higher.", "Some polarisation reaches 1 per μm at 2.85 eV, and at 3.16 eV all of them do, a spread of 0.32 eV. By axis, it is first reached at 3.16 eV along a, 2.85 eV along b and 2.92 eV along c.", "Up to 10 eV, the mean ε₂, smoothed, has peaks of 3.3 at 4.0 eV, 3.4 at 7.6 eV and 4.2 at 9.5 eV.", "The mean index rises by 0.1014 from 656 to 486 nm, for an Abbe number of 10.9, which doesn't count, since the crystal absorbs at or near those wavelengths.", "Sunlight (AM1.5G) offers 3.5 mA/cm² above the band gap of 2.75 eV, of which a film 500 nm thick on a mirror, with no reflection at its front, absorbs 2.5. With only the radiative loss of a perfect absorber with that gap, a film's efficiency would be 5.6%."]}, "run_times": {"this_property": ["HSE06 single point with band energies (32 atoms, 12 k-points, bands at 5 k-points): 34 s on 32 vCPUs (AMD EPYC).", "r²SCAN single point with independent-particle optics (32 atoms, 24 k-points, 191 empty bands): 6.3 min on 16 vCPUs (AMD EPYC).", "r²SCAN single point with independent-particle optics (32 atoms, 24 k-points, 1 k-point for the optics, 113 empty bands): 48 s on 4 vCPUs (AMD EPYC).", "Together these used 2.0 vCPU-hours."]}}